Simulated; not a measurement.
{"formula": "Mn2Al3", "space_group": "P4_132", "property": "magnetic ground state among collinear orders", "method": {"name": "r²SCAN", "program": "dft", "known_error": "On metals of V to Ni other than oxides and halides in our tests, it told rightly whether a magnet has a net moment or is an antiferromagnet in 82 of 96, made strong magnets' net moments 14% too large on average, and gave moments to 13 of 22 that have no magnetic order."}, "notes": ["The moments are spins alone, and a site's is that within a sphere whose radius is about 0.4 of its atom's shortest bond.", "r²SCAN can give a metal moments that are too large, or that the real one lacks, and can choose the wrong order."], "caution": "Some of these results are doubtful; see the notes after them.", "structure": {"cell": {"a": 6.538}, "sites": [["Mn", "8c", 0.0638, 0.0638, 0.0638], ["Al", "12d", 0.125, 0.2011, 0.4511]], "relaxed_in": "r²SCAN", "starting_structure": "a calculated one from the Materials Project"}, "values": {"magnetic_order": "antiferromagnetic", "kind_of_order_is_decided_in_this_method": true, "net_moment_μB_per_formula_unit": 0.0, "site_moments_μB": {"Mn": [2.67, -2.67, 2.6, -2.6]}, "list_of_orders": [{"order": "the ground state's order (spins opposed in 2/3 of the Mn–Mn pairs at 2.45 Å and all at 4.28 Å)", "energy_meV_per_magnetic_atom": -231}, {"order": "spins opposed in 2/3 of the Mn–Mn pairs at 2.45 Å and none at 4.28 Å", "energy_meV_per_magnetic_atom": -158}, {"order": "spins opposed in 1/3 of the Mn–Mn pairs at 2.45 Å and all at 4.28 Å", "energy_meV_per_magnetic_atom": -124}, {"order": "spins opposed in 1/3 of the Mn–Mn pairs at 2.45 Å and none at 4.28 Å", "energy_meV_per_magnetic_atom": -108}, {"order": "spins opposed in all of the Mn–Mn pairs at 2.45 Å and all at 4.28 Å", "energy_meV_per_magnetic_atom": -90}, {"order": "parallel spins", "energy_meV_per_magnetic_atom": 0}]}, "ground_state": {"method": "r²SCAN", "program": "dft", "energy_above_hull_meV_per_atom": 92}, "notes_on_the_results": {"notes": ["By their coarse meshes of k-points, the list's energies can be several meV off.", "Spins are opposed in 2/3 of the Mn–Mn pairs at 2.45 Å.", "This is the lowest state found from 26 collinear starts. The list's distances and energies, per Mn, are from rougher runs with fewer k-points, on one structure close to the final one. With the two compared states relaxed and with the full k-points, this state lies 131 meV per Mn below parallel spins. The list leaves out further states, from −52 up.", "In its magnetic order, a distortion strains the crystal by up to 0.9% and shifts atoms by up to 0.04 Å, which is averaged out in the structure that is given."]}}